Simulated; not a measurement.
{"material": "amorphous Ti₀.₆Al₀.₄O₁.₈ on Si", "family": "amorphous insulators on silicon, germanium and other cubic channels", "design": {"channel": "Si", "host": "Ti", "guest": "Al", "share": 0.4, "nitrogen": 0}, "what": "one cell of amorphous Ti₀.₆Al₀.₄O₁.₈", "formula": "Al16Ti24O72", "method": "Quenched from the melt with the learned potential PET-MAD, which also gave the vibrations, and relaxed with its cell in r²SCAN (our DFT code). The gap with vibrations is from one snapshot, so its difference from the gap at rest is noisy. A gap is at Γ. It passes over one filled level for every 20 anions, and up to as many empty ones that are spread over fewer than ten atoms. The optical permittivity is from r²SCAN in VASP.", "check_against_measurements": {"summary": "This method failed its check, against internal photoemission from one group on 12 channels and photoemission from seven groups on silicon. Between channels, a change in the insulator's conduction edge over the channel's valence edge was 0.68 eV off (root mean square), where 0.5 was allowed and predicting no change gives 0.70. A change of insulator was 0.69 eV off for electrons, against 0.64, and 0.87 for holes, against 0.92. Without silica, both were about twice as far off as predicting no change. Against internal photoemission, the conduction edges of insulators other than silica lay 0.5 eV too low on silicon, on average, and 0.5 eV too high on germanium. Barriers for holes were 0.7 eV too high on average, and Al₂O₃'s and HfO₂'s on silicon 0.9 to 2.3 eV too high. Nine of the alloy channels weren't compared, SiGe among them. The channel's gap, which the barrier for electrons subtracts, is unchecked, as are the density, the permittivity and the bonds.", "properties": {}}, "caveats": ["By our own rule, a cell is partly crystallised if its cations' strongest Bragg peak is over half a perfect crystal's. Glassy ones have 0.15 to 0.4 of it, and some lie between.", "The hybrid's gaps of these glasses can miss those of real films by about 2 eV either way. Silica's is 9.9 eV against a measured 8.9 (Afanas'ev and Stesmans, 2000)."], "quench_ps": 13.8, "partly_crystallised": false, "density_g_cm3": 3.337, "optical_permittivity_zz": 4.101, "gap_ev": {"r2scan": 3.328, "hse06": 4.432, "dielectric_dependent_pbe0": 5.105, "dielectric_dependent_pbe0_with_vibrations": 4.868}, "cations": {"Al": {"anions_around": 4.562, "median_bond_angstrom": 1.795}, "Ti": {"anions_around": 5.583, "median_bond_angstrom": 1.934}}, "largest_force_left_ev_angstrom": 0.035, "structure_from_learned_potential": {"lattice_angstrom": [[11.179, 0.0, 0.0], [0.0, 11.179, 0.0], [0.0, 0.0, 11.179]], "sites_fractional": [["Al", 0.2628, 0.5384, 0.786], ["O", 0.5111, 0.3856, 0.0648], ["Ti", 0.8115, 0.5962, 0.0769], ["O", 0.5409, 0.2487, 0.8647], ["Ti", 0.7263, 0.3713, 0.4192], ["Al", 0.3804, 0.6777, 0.5708], ["Al", 0.9304, 0.4709, 0.6035], ["O", 0.7186, 0.2008, 0.0461], ["O", 0.594, 0.1561, 0.6664], ["O", 0.8076, 0.2972, 0.3005], ["O", 0.4289, 0.1398, 0.4818], ["Ti", 0.2904, 0.056, 0.3984], ["Ti", 0.4688, 0.2934, 0.5817], ["O", 0.3979, 0.0348, 0.7809], ["O", 0.9219, 0.2894, 0.9778], ["O", 0.9485, 0.781, 0.9015], ["O", 0.5523, 0.9431, 0.6232], ["Ti", 0.5083, 0.2095, 0.3259], ["O", 0.3575, 0.9233, 0.0274], ["Al", 0.6145, 0.4492, 0.1635], ["O", 0.2093, 0.063, 0.1205], ["O", 0.3881, 0.9669, 0.284], ["Al", 0.044, 0.7699, 0.2003], ["Ti", 0.8867, 0.3186, 0.1577], ["O", 0.5927, 0.3884, 0.658], ["O", 0.4379, 0.8052, 0.8234], ["O", 0.1938, 0.4352, 0.3282], ["O", 0.1498, 0.294, 0.5367], ["O", 0.0483, 0.7829, 0.5144], ["O", 0.9632, 0.0455, 0.4622], ["Ti", 0.6668, 0.7027, 0.4268], ["Ti", 0.1418, 0.3121, 0.7168], ["O", 0.0326, 0.1785, 0.6708], ["O", 0.1857, 0.9391, 0.8556], ["O", 0.5454, 0.1287, 0.1794], ["Ti", 0.959, 0.0502, 0.2936], ["Al", 0.5963, 0.0776, 0.526], ["O", 0.7367, 0.7372, 0.0164], ["Ti", 0.0516, 0.6655, 0.9519], ["O", 0.6483, 0.6007, 0.1687], ["O", 0.5951, 0.0437, 0.3728], ["O", 0.2106, 0.0565, 0.5597], ["Ti", 0.554, 0.2365, 0.0276], ["Al", 0.9037, 0.4045, 0.8717], ["O", 0.7628, 0.4316, 0.1026], ["O", 0.0291, 0.9426, 0.6626], ["Al", 0.1054, 0.6528, 0.4542], ["Ti", 0.6877, 0.5137, 0.7223], ["Ti", 0.8399, 0.1369, 0.9507], ["Ti", 0.6513, 0.9736, 0.2406], ["O", 0.2583, 0.6176, 0.4895], ["Al", 0.169, 0.199, 0.2027], ["O", 0.2182, 0.9061, 0.4036], ["O", 0.318, 0.8261, 0.6099], ["Ti", 0.3729, 0.1754, 0.8355], ["Ti", 0.2558, 0.4383, 0.0125], ["Al", 0.4959, 0.8698, 0.9584], ["O", 0.7533, 0.0268, 0.5655], ["Ti", 0.1948, 0.9342, 0.0102], ["O", 0.6125, 0.6106, 0.8179], ["O", 0.3871, 0.6096, 0.7126], ["O", 0.4005, 0.1615, 0.0053], ["O", 0.7059, 0.5433, 0.4125], ["O", 0.1904, 0.4025, 0.8717], ["O", 0.3435, 0.1841, 0.2695], ["O", 0.7612, 0.1438, 0.8081], ["O", 0.1256, 0.7915, 0.0637], ["O", 0.8031, 0.0206, 0.2516], ["O", 0.0177, 0.9133, 0.2474], ["O", 0.9786, 0.436, 0.1972], ["O", 0.8201, 0.9766, 0.0029], ["O", 0.1009, 0.6589, 0.2955], ["O", 0.6136, 0.2471, 0.4658], ["O", 0.2113, 0.4568, 0.6613], ["Ti", 0.1671, 0.889, 0.5555], ["O", 0.7542, 0.3882, 0.8175], ["O", 0.9923, 0.0728, 0.9036], ["Ti", 0.8032, 0.8519, 0.9099], ["Ti", 0.0822, 0.0559, 0.7786], ["O", 0.0398, 0.522, 0.5054], ["O", 0.202, 0.1803, 0.8174], ["O", 0.1413, 0.138, 0.3538], ["O", 0.7876, 0.7945, 0.4982], ["O", 0.8069, 0.8968, 0.7372], ["O", 0.9905, 0.4001, 0.7386], ["O", 0.3611, 0.5398, 0.9202], ["O", 0.1531, 0.5534, 0.0742], ["O", 0.388, 0.3891, 0.4842], ["O", 0.5255, 0.6956, 0.5049], ["O", 0.3657, 0.2799, 0.7023], ["Al", 0.11, 0.5145, 0.224], ["Ti", 0.6744, 0.002, 0.7327], ["O", 0.5738, 0.9121, 0.1005], ["O", 0.824, 0.5724, 0.6657], ["O", 0.2139, 0.3214, 0.1133], ["O", 0.927, 0.6784, 0.1455], ["Al", 0.6596, 0.2673, 0.7604], ["O", 0.9153, 0.5456, 0.947], ["Al", 0.6082, 0.7473, 0.1244], ["Al", 0.4216, 0.9013, 0.7032], ["Ti", 0.3868, 0.0466, 0.1485], ["Al", 0.4649, 0.6504, 0.8635], ["O", 0.8329, 0.3658, 0.5363], ["O", 0.1459, 0.641, 0.8329], ["O", 0.6249, 0.9292, 0.8701], ["O", 0.999, 0.1821, 0.1879], ["Al", 0.0821, 0.1484, 0.5173], ["O", 0.5, 0.7183, 0.0129], ["O", 0.5735, 0.3588, 0.2861], ["Ti", 0.225, 0.4364, 0.4849], ["Ti", 0.8723, 0.9164, 0.5725], ["O", 0.6466, 0.8028, 0.2808]]}, "structure_after_r2scan": {"lattice_angstrom": [[10.655, 0.018, -0.187], [0.018, 11.237, 0.068], [-0.187, 0.068, 11.36]], "sites_fractional": [["Al", 0.2684, 0.5288, 0.7894], ["O", 0.4717, 0.3888, 0.0723], ["Ti", 0.8213, 0.5772, 0.0796], ["O", 0.5501, 0.2605, 0.8739], ["Ti", 0.729, 0.378, 0.4159], ["Al", 0.3765, 0.6749, 0.5785], ["Al", 0.9298, 0.4711, 0.6063], ["O", 0.7369, 0.192, 0.0582], ["O", 0.5956, 0.1627, 0.6695], ["O", 0.8077, 0.2976, 0.2966], ["O", 0.4286, 0.1416, 0.4806], ["Ti", 0.2921, 0.0574, 0.394], ["Ti", 0.4669, 0.3003, 0.5787], ["O", 0.4121, 0.0382, 0.7906], ["O", 0.9349, 0.2846, 0.9733], ["O", 0.9532, 0.7777, 0.8931], ["O", 0.5467, 0.9486, 0.6272], ["Ti", 0.5106, 0.2136, 0.3265], ["O", 0.3531, 0.9394, 0.0216], ["Al", 0.5925, 0.4568, 0.1601], ["O", 0.2044, 0.0665, 0.1207], ["O", 0.4129, 0.9743, 0.2793], ["Al", 0.0562, 0.7742, 0.1897], ["Ti", 0.8627, 0.3092, 0.149], ["O", 0.5836, 0.3928, 0.6668], ["O", 0.4327, 0.8072, 0.8287], ["O", 0.1655, 0.4335, 0.3266], ["O", 0.1362, 0.2952, 0.5339], ["O", 0.0415, 0.7894, 0.4999], ["O", 0.9588, 0.0389, 0.4587], ["Ti", 0.6628, 0.7008, 0.4309], ["Ti", 0.152, 0.3059, 0.7131], ["O", 0.0336, 0.1699, 0.6697], ["O", 0.1973, 0.9325, 0.8402], ["O", 0.5496, 0.1392, 0.1808], ["Ti", 0.9538, 0.0438, 0.2911], ["Al", 0.593, 0.0808, 0.5328], ["O", 0.7469, 0.7336, 0.0274], ["Ti", 0.0559, 0.6615, 0.9526], ["O", 0.657, 0.5972, 0.1712], ["O", 0.6103, 0.0678, 0.3798], ["O", 0.2115, 0.0564, 0.5508], ["Ti", 0.5599, 0.2482, 0.0355], ["Al", 0.9155, 0.4006, 0.8708], ["O", 0.7278, 0.4129, 0.0808], ["O", 0.0335, 0.9372, 0.6596], ["Al", 0.0982, 0.6573, 0.4455], ["Ti", 0.6816, 0.5193, 0.7299], ["Ti", 0.8587, 0.1286, 0.9627], ["Ti", 0.6298, 0.9678, 0.2532], ["O", 0.2552, 0.6179, 0.488], ["Al", 0.1616, 0.1996, 0.2006], ["O", 0.2318, 0.9063, 0.3988], ["O", 0.3144, 0.8233, 0.6145], ["Ti", 0.3793, 0.1796, 0.8351], ["Ti", 0.2762, 0.43, 0.0187], ["Al", 0.4925, 0.8744, 0.9625], ["O", 0.7557, 0.0329, 0.5774], ["Ti", 0.1761, 0.9473, 0.9953], ["O", 0.6244, 0.6189, 0.8327], ["O", 0.393, 0.6076, 0.7176], ["O", 0.4087, 0.1687, 0.0062], ["O", 0.7108, 0.5454, 0.4119], ["O", 0.219, 0.3865, 0.8706], ["O", 0.3383, 0.1856, 0.2684], ["O", 0.7708, 0.1411, 0.8208], ["O", 0.137, 0.7996, 0.0563], ["O", 0.793, 0.0046, 0.2509], ["O", 0.0222, 0.9124, 0.2422], ["O", 0.9415, 0.457, 0.173], ["O", 0.8346, 0.9683, 0.005], ["O", 0.0998, 0.66, 0.2902], ["O", 0.6101, 0.2659, 0.4708], ["O", 0.2145, 0.4535, 0.6593], ["Ti", 0.1669, 0.8908, 0.546], ["O", 0.7601, 0.3893, 0.814], ["O", 0.0264, 0.0524, 0.9267], ["Ti", 0.8016, 0.8448, 0.9159], ["Ti", 0.0854, 0.0477, 0.7789], ["O", 0.0321, 0.5295, 0.5046], ["O", 0.2037, 0.171, 0.821], ["O", 0.1318, 0.1382, 0.35], ["O", 0.7801, 0.7977, 0.5014], ["O", 0.8077, 0.8938, 0.74], ["O", 0.9975, 0.3974, 0.7382], ["O", 0.3668, 0.5457, 0.9244], ["O", 0.1638, 0.5485, 0.0734], ["O", 0.38, 0.3931, 0.481], ["O", 0.5246, 0.6909, 0.5139], ["O", 0.3552, 0.2702, 0.6948], ["Al", 0.0933, 0.5175, 0.2118], ["Ti", 0.6773, 0.0035, 0.7391], ["O", 0.5801, 0.9166, 0.1022], ["O", 0.8176, 0.5711, 0.6612], ["O", 0.2038, 0.3219, 0.1134], ["O", 0.9496, 0.6751, 0.1215], ["Al", 0.6659, 0.2683, 0.7648], ["O", 0.9142, 0.5401, 0.9432], ["Al", 0.6164, 0.7473, 0.1284], ["Al", 0.4163, 0.9043, 0.7111], ["Ti", 0.3841, 0.0529, 0.1422], ["Al", 0.4675, 0.6566, 0.8707], ["O", 0.8395, 0.3613, 0.5338], ["O", 0.1431, 0.6251, 0.8326], ["O", 0.6279, 0.9263, 0.874], ["O", 0.9836, 0.1769, 0.1794], ["Al", 0.074, 0.1481, 0.5146], ["O", 0.4987, 0.7244, 0.0193], ["O", 0.5695, 0.3651, 0.283], ["Ti", 0.2076, 0.4385, 0.4814], ["Ti", 0.872, 0.9151, 0.5767], ["O", 0.6336, 0.7963, 0.2869]]}, "run_times": ["r²SCAN and HSE06 on the channel's crystal in our DFT code (8 atoms): 26 s on 16 vCPUs (Intel Xeon).", "melt, quench and vibrations of the glass with PET-MAD, 6 runs (112 atoms): 2,667 to 2,996 s each on 4 vCPUs (AMD EPYC).", "r²SCAN relaxation of the glass in our DFT code, 6 runs (112 atoms): 187 to 575 s each on 16 vCPUs (AMD EPYC, Intel Xeon).", "levels of the glass in our DFT code, once with HSE06 and twice with dielectric-dependent PBE0, 6 runs (112 atoms): 313 to 1,207 s each on 16 vCPUs (AMD EPYC, Intel Xeon).", "melt and quench of the insulator on the channel with PET-MAD, 10 runs (230 atoms): 510 to 1,235 s each on 16 vCPUs (AMD EPYC, Intel Xeon).", "r²SCAN relaxation of the stack in our DFT code, 10 runs (230 atoms): 140 to 668 s each on 16 vCPUs (AMD EPYC, Intel Xeon)."]}